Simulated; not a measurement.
{"reaction": "[TaO(OH)₃(H₂O)₂] + C₂H₂O₄ ⇌ [Ta(C₂O₄)(OH)₃(H₂O)] + 2 H₂O", "what": "Exchange of hydroxide, oxide or water for C₂H₂O₄, to give Ta(V) with 1 × oxalate, at a net charge of 0", "ligand": {"name": "oxalate", "as_a_neutral_molecule": "C₂H₂O₄", "SMILES_without_its_movable_protons,_and_with_its_donors_numbered": "[O-:1]C(=[O:2])C([O-:3])=[O:4]"}, "about": "An equilibrium in water at 25 °C and infinite dilution, of the sort that decides what wet etches, cleans and polishes dissolve and keep in solution. A complex here has one central atom, and is given in its lowest form found, with whatever number of bound waters that has. Ions and ligands are crossed to fill series, so many of these species would really precipitate, polymerise or react further, or form too slowly to be seen, and none of that is considered.", "series": ["Exchange of hydroxide, oxide or water for C₂H₂O₄, to give M(V) with 1 × oxalate, at a net charge of 0", "Exchange of hydroxide, oxide or water for L, with a charge of 0, to give Ta(V) with 1 × L, at a net charge of 0", "Exchange of hydroxide, oxide or water for C₂H₂O₄, to give Ta(V) with n × oxalate, at a net charge of 0", "Exchange of hydroxide, oxide or water for C₂H₂O₄, to give Ta(V) with 1 × oxalate, at a net charge of q"], "method": {"solvent": "There are two models of the water, both inside a continuum. The fuller one gives each solute 12 explicit outer waters, beyond any that are bound to its centre. The other has no outer waters. The continuum has no hydrogen bonds, and hydrates small or highly charged ions too weakly, so without outer waters a reaction that neutralises charge is often too favourable by many powers of ten.", "structures": "The learned potential OrbMol-v2, with a cheap continuum and corrections from DFT, searched the number of bound waters, the donors, the protons' places, the shape and the conformation. The lowest forms were then relaxed in B3LYP-D4 by PySCF, in C-PCM water with SMD's radii, with def2-SVP on H to F, def2-TZVP on heavier atoms (less the main groups' f functions), and diffuse functions on N, chalcogens and halogens. They were ranked by their free energy in ωB97M-V, the main method, less 8 kJ/mol for each bound water, which is our estimate of its gain from outer waters. The lowest was given outer waters, as were any close second and any likely form with one or two more bound waters, which may last only among outer ones. The lowest of those was then taken, by that method and the potential's vibrations, or by DFT's own where those were in doubt. It's used in every method. The model with no outer waters uses the form from which that cluster was begun, which needn't be its own lowest. Except under its clusters, a species is described below as it is with no outer waters.", "outer_waters": "The learned potential searched about 250 arrangements of the outer waters on that form, and B3LYP-D4 relaxed the whole of the likeliest cluster in which the solute keeps its protons and ligands. Its vibrations are from one-sided differences of DFT's forces, less the potential's estimate of their anharmonic error. A solute X has the chemical potential of X(H₂O)₁₂, less that of (H₂O)₁₂ at a twelfth of the liquid's concentration. One minimum so stands for the liquid's many arrangements. Bound waters may come off as it relaxes, which leaves more than 12 outer ones, and those further ones are subtracted at water's own chemical potential. The solute's conformation isn't searched again among the waters, so it may keep an inner hydrogen bond that they would really open. A free ligand, or an ion with only water's ligands, usually has the mean of two or three independent searches. Any CCSD(T) value with outer waters is ωB97M-V's, plus what CCSD(T) changes in the reaction without them, in which each proton is for this counted as H₃O⁺ less H₂O. There is none if a species has another form among the waters.", "free_energies": "All methods share the terms for nuclear motion: a rigid rotor with B3LYP-D4's unscaled harmonic vibrations, from differences of its forces, with Grimme's free-rotor entropy for modes under about 100 cm⁻¹. Small imaginary wavenumbers, which waters' nearly free turns often give, count as real. The terms include the spin's multiplicity and the symmetry number, which for a complex and its clusters is that of its donors on the nearest ideal polyhedron, halved if it's chiral and its ligand isn't. A linear complex has the whole molecule's, if that is larger. Other forms, conformers and orbital degeneracy aren't counted. Solutes are at 1 mol/L, and water is the pure liquid.", "stand_ins": "So it searched again, with a closed-shell element standing in for the centre, for the outer waters of [TaO(OH)₃(H₂O)₂], and for the outer waters of [Ta(C₂O₄)(OH)₃(H₂O)]. DFT relaxed both results with the real element, and the second was taken if it was clearly lower or a new form.", "energies": "Final energies are single points by PySCF, in the def2-TZVPD basis with density fitting, in SMD's continuum of water at 25 °C, with SMD18's radii for Br and I and at least 2 Å for each metal. Elements past Kr have def2's scalar-relativistic core potentials, and there is no other relativity, no spin–orbit coupling and no counterpoise correction. The second continuum is C-PCM, with 1.2 times the van der Waals radii (1.32 Å for H, and at least 2.4 Å for metals) and no surface tensions. The values in a vacuum are on the same structures. There most ions with two or more negative charges don't bind their last electrons, which only the basis holds in. CCSD(T) is a composite estimate of its basis limit in a vacuum, with ωB97M-V's solvation energy added: Hartree–Fock in quadruple zeta, MP2's correlation extrapolated from triple and quadruple zeta (both by PySCF), and Psi4's DLPNO-CCSD(T) less its local MP2 in triple zeta, with its normal cut-offs, but for a tight one on pairs and looser ones on triples. The bases are jun-cc-pV(n+d)Z for H, B to F and Al to Cl, cc-pwCVnZ for the d block, and aug-cc-pwCVnZ less its highest diffuse shell for the heavier p block, with core potentials from Cu on. The d block's outer cores and the heavier p block's d shells are correlated, and other cores are frozen. On 14 small reactions of ours, the local approximation was 0.014 eV (0.6% of their mean size) from canonical CCSD(T) on average, and at most 0.04 eV (3%), and bound every complex a little too weakly. The local approximation can err more for a metal's oxo ions than for other species. On seven such reactions it was within 0.04 eV of canonical CCSD(T) for four, and off by 1.0, 2.2 and 2.3 powers of ten for the rest, the last being for HMnO₄'s pKa with no outer waters, which it puts at −2.0 against the canonical −4.3 (about 50% off).", "water": "With outer waters, a water molecule's chemical potential is the step from (H₂O)₁₂ to (H₂O)₁₃, by the means of about 16 searches of each. Without them, it's that of one molecule in the continuum, at 55.34 mol/L.", "properties": "Charges, spins and Wiberg's bond orders are of ωB97M-V's orbitals in SMD, in intrinsic atomic orbitals that are built on the free atoms' Hartree–Fock orbitals. The frontier levels are that calculation's too, where the lowest empty one is often a diffuse state, and the dipole is about the centre of mass.", "tests": "Of 464 species that were searched again with twice the starts, 13 came out over 14 kJ/mol lower with outer waters, which is 2.5 powers of ten in a constant, and 13 as much higher. The largest fall was 25 kJ/mol. Of 925 searches of outer waters on ions that had several, 1 ended over 25 kJ/mol above their middle one, or the lower of two. Such a stray is left out, but wouldn't be noticed in a complex with a ligand, which nearly always has only one. In 189 reactions with no outer waters, ωB97M-V/def2-QZVPPD was 2.9 kJ/mol from the main method on average (4.2% of their free energies' mean size). In 189 reactions with no outer waters, ωB97M-V by Psi4 was 0.9 kJ/mol from the main method on average (1.3% of their free energies' mean size).", "runs": "The runs below include those on rival forms, whose warnings needn't apply to the forms that are used."}, "results": [{"model": "with 12 outer waters", "equation": "[TaO(OH)₃(H₂O)₂] + C₂H₂O₄ ⇌ [Ta(C₂O₄)(OH)₃(H₂O)] + 2 H₂O", "known_error": "We found too few measured constants of this sort to check it. As a rough guide, this is the check of our binding constants. Against 553 binding constants that were measured, or follow from measured constants, ωB97M-V's values with 12 outer waters were 2.5 powers of ten off on average (50% of their mean size), with a mean error of +1.8.", "scatter": "Independent searches of one solute's outer waters scatter by about 6 kJ/mol, which here is a standard deviation of about 1.4 in the value.", "log₁₀ K of exchange": {"ωB97M-V": 6.2, "PBE0-D3(BJ)": 7.8, "r²SCAN-D4": 6.0}}, {"model": "with no outer waters", "equation": "[TaO(OH)₃(H₂O)₂] + C₂H₂O₄ ⇌ [Ta(C₂O₄)(OH)₃(H₂O)] + 2 H₂O", "known_error": "We found too few measured constants of this sort to check it. As a rough guide, this is the check of our binding constants. Against 553 binding constants that were measured, or follow from measured constants, ωB97M-V's values with no outer waters were 9.3 powers of ten off on average (185% of their mean size), with a mean error of +9.3.", "log₁₀ K of exchange": {"ωB97M-V": 13.5, "PBE0-D3(BJ)": 13.6, "r²SCAN-D4": 13.2, "LC-ωPBE-D3(BJ)": 14.5}, "in_another_continuum": {"ωB97M-V in C-PCM": 13.9}}], "free_energy's_parts_kJ_per_mol": {"ωB97M-V energy in a vacuum": -110.6, "ωB97M-V SMD solvation": 53.1, "B3LYP-D4 nuclear motion, with spin and symmetry": -19.3, "total with no outer waters": -76.8, "ωB97M-V change to the model with outer waters": 41.5, "total with 12 outer waters": -35.3}, "species": [{"species": "[TaO(OH)₃(H₂O)₂]", "spin": "singlet", "coordination_number": 6, "shape": "distorted octahedral", "opposite_each_other": ["H₂O and O", "H₂O and OH", "OH and OH"], "bonds_to_the_centre": [{"donor": "O", "B3LYP-D4_lengths_Å": [1.771], "ωB97M-V_bond_orders": [1.7]}, {"donor": "OH", "B3LYP-D4_lengths_Å": [1.96, 1.98, 1.981], "ωB97M-V_bond_orders": [0.83, 0.78, 0.77]}, {"donor": "H₂O", "B3LYP-D4_lengths_Å": [2.268, 2.445], "ωB97M-V_bond_orders": [0.3, 0.19]}], "ωB97M-V_charges_e": {"Ta": 1.89, "OH, on average": -0.46, "H₂O, on average": 0.16, "O": -0.81}, "most_positive_proton": {"on": "O", "ωB97M-V_charge_e": 0.441, "B3LYP-D4_bond_length_Å": 0.971}, "ωB97M-V_levels_eV": {"highest filled": -10.552, "lowest empty": 0.612}, "ωB97M-V_dipole_D": 18.75, "ωB97M-V_SMD_solvation_energy_kJ_per_mol": -246.6, "CCSD_T1_diagnostic": 0.0189, "B3LYP-D4_zero_point_energy_kJ_per_mol": 237.2, "symmetry_number": 1, "searched": {"relaxations by the learned potential": 264, "constitutions ranked by DFT": 14, "forms that DFT began to relax": 7}, "other_forms": [{"form": "[Ta(OH)₅(H₂O)]", "spin": "singlet", "shape": "octahedral", "donors": {"OH": 5, "H₂O": 1}, "free_energy_above_it_with_no_outer_waters_kJ_per_mol": {"ωB97M-V": -6.3, "PBE0-D3(BJ)": -4.6, "r²SCAN-D4": -7.1, "LC-ωPBE-D3(BJ)": -8.1}}, {"form": "[Ta(OH)₅]", "spin": "singlet", "shape": "trigonal bipyramidal", "donors": {"OH": 5}, "free_energy_above_it_with_no_outer_waters_kJ_per_mol": {"ωB97M-V": 4.1, "PBE0-D3(BJ)": -0.4, "r²SCAN-D4": 3.8, "LC-ωPBE-D3(BJ)": -0.5}}], "forms_compared_with_outer_waters": {"about": "Each is from its own search, and as DFT left it. Their free energies are by ωB97M-V and the learned potential's vibrations, and are unsure by about 10 kJ/mol. ", "forms": [{"form": "[TaO(OH)₃(H₂O)₂]", "spin": "singlet", "shape": "octahedral", "donors": {"OH": 3, "H₂O": 2, "O": 1}, "free_energy_kJ_per_mol": 0}, {"form": "[Ta(OH)₅(H₂O)]", "spin": "singlet", "shape": "octahedral", "donors": {"OH": 5, "H₂O": 1}, "free_energy_kJ_per_mol": 1}]}, "its_clusters_with_outer_waters": [{"hydrogen_bonds_given_to_the_outer_waters": 6, "hydrogen_bonds_taken_from_them": 4, "ωB97M-V_charge_on_them_e": 0.1, "B3LYP-D4_bonds_to_the_centre_Å": {"O": [1.796], "OH": [1.96, 1.962, 2.007], "H₂O": [2.196, 2.381]}, "ωB97M-V_chemical_potential_less_that_with_no_outer_waters_kJ_per_mol": -24.8}, {"hydrogen_bonds_given_to_the_outer_waters": 7, "hydrogen_bonds_taken_from_them": 6, "ωB97M-V_charge_on_them_e": 0.1, "B3LYP-D4_bonds_to_the_centre_Å": {"O": [1.787], "OH": [1.928, 1.988, 2.009], "H₂O": [2.242, 2.423]}, "ωB97M-V_chemical_potential_less_that_with_no_outer_waters_kJ_per_mol": -14.5}]}, {"species": "C₂H₂O₄", "spin": "singlet", "the_ligands'_movable_protons_are_on": {"carboxyl O": 2}, "most_positive_proton": {"on": "O", "ωB97M-V_charge_e": 0.444, "B3LYP-D4_bond_length_Å": 0.978}, "ωB97M-V_most_negative_donor's_charge_e": -0.55, "ωB97M-V_levels_eV": {"highest filled": -10.83, "lowest empty": 0.26}, "ωB97M-V_dipole_D": 4.28, "ωB97M-V_SMD_solvation_energy_kJ_per_mol": -45.9, "CCSD_T1_diagnostic": 0.0162, "B3LYP-D4_zero_point_energy_kJ_per_mol": 126.8, "symmetry_number": 1, "searched": {"relaxations by the learned potential": 176, "constitutions ranked by DFT": 1, "forms that DFT began to relax": 4}, "its_clusters_with_outer_waters": [{"hydrogen_bonds_given_to_the_outer_waters": 2, "hydrogen_bonds_taken_from_them": 3, "ωB97M-V_charge_on_them_e": 0.19, "ωB97M-V_chemical_potential_less_that_with_no_outer_waters_kJ_per_mol": -1.9}, {"hydrogen_bonds_given_to_the_outer_waters": 2, "hydrogen_bonds_taken_from_them": 2, "ωB97M-V_charge_on_them_e": 0.16, "ωB97M-V_chemical_potential_less_that_with_no_outer_waters_kJ_per_mol": -6.9}, {"hydrogen_bonds_given_to_the_outer_waters": 2, "hydrogen_bonds_taken_from_them": 4, "ωB97M-V_charge_on_them_e": 0.23, "ωB97M-V_chemical_potential_less_that_with_no_outer_waters_kJ_per_mol": -8.8}]}, {"species": "[Ta(C₂O₄)(OH)₃(H₂O)]", "spin": "singlet", "coordination_number": 6, "shape": "distorted octahedral", "opposite_each_other": ["H₂O and OH", "OH and carboxyl O of C₂O₄", "OH and carboxyl O of C₂O₄"], "bonds_to_the_centre": [{"donor": "carboxyl O of C₂O₄", "B3LYP-D4_lengths_Å": [2.08, 2.091], "ωB97M-V_bond_orders": [0.54, 0.52]}, {"donor": "OH", "B3LYP-D4_lengths_Å": [1.894, 1.899, 1.9], "ωB97M-V_bond_orders": [1.02, 1.0, 1.01]}, {"donor": "H₂O", "B3LYP-D4_lengths_Å": [2.284], "ωB97M-V_bond_orders": [0.29]}], "ωB97M-V_charges_e": {"Ta": 2.02, "C₂O₄": -1.25, "H₂O": 0.19, "OH, on average": -0.32}, "most_positive_proton": {"on": "O", "ωB97M-V_charge_e": 0.446, "B3LYP-D4_bond_length_Å": 0.972}, "ωB97M-V_levels_eV": {"highest filled": -10.377, "lowest empty": 0.322}, "ωB97M-V_dipole_D": 14.48, "ωB97M-V_SMD_solvation_energy_kJ_per_mol": -177.8, "CCSD_T1_diagnostic": 0.0187, "B3LYP-D4_zero_point_energy_kJ_per_mol": 231.6, "symmetry_number": 1, "searched": {"relaxations by the learned potential": 660, "constitutions ranked by DFT": 84, "forms that DFT began to relax": 14}, "B3LYP-D4_harmonic_wavenumbers_cm⁻¹": "49 77 81 105 130 150 158 175 188 211 234 234 257 269 284 286 319 348 383 391 416 444 491 562 589 642 660 673 711 789 848 912 1246 1359 1584 1737 1762 3736 3798 3809 3810 3815", "B3LYP-D4_atoms_Å": "Ta 0.000 0.000 0.000; O 1.454 -3.789 -0.905; C 1.263 -2.604 -0.709; O 0.142 -2.060 -0.330; C 2.387 -1.540 -0.889; O 1.957 -0.341 -0.615; O 3.515 -1.834 -1.238; O -0.375 -0.138 -2.249; O -1.866 -0.278 0.218; O 0.491 0.074 1.827; O 0.098 1.851 -0.420; H -0.921 0.561 -2.647; H -0.710 -0.982 -2.598; H -2.436 -1.051 0.090; H 0.021 -0.250 2.612; H 0.273 2.339 -1.239", "forms_compared_with_outer_waters": {"about": "Each is from its own search, and as DFT left it. Their free energies are by ωB97M-V and the learned potential's vibrations, and are unsure by about 10 kJ/mol. ", "forms": [{"form": "[Ta(C₂O₄)(OH)₃(H₂O)]", "spin": "singlet", "shape": "octahedral", "donors": {"carboxyl O of C₂O₄": 2, "H₂O": 1, "OH": 3}, "free_energy_kJ_per_mol": 0}, {"form": "[Ta(C₂O₄)(OH)₃(H₂O)₂]", "spin": "singlet", "shape": "pentagonal bipyramidal", "donors": {"carboxyl O of C₂O₄": 2, "H₂O": 2, "OH": 3}, "free_energy_kJ_per_mol": 7}]}, "its_clusters_with_outer_waters": [{"hydrogen_bonds_given_to_the_outer_waters": 4, "hydrogen_bonds_taken_from_them": 6, "ωB97M-V_charge_on_them_e": 0.17, "B3LYP-D4_bonds_to_the_centre_Å": {"carboxyl O of C₂O₄": [2.097, 2.109], "OH": [1.848, 1.903, 1.948], "H₂O": [2.272]}, "ωB97M-V_chemical_potential_less_that_with_no_outer_waters_kJ_per_mol": -2.1}], "the_first_cluster's_B3LYP-D4_atoms_Å": "Ta 0.000 0.000 0.000; O 1.940 -3.541 -1.046; C 1.622 -2.413 -0.724; O 0.409 -1.999 -0.486; C 2.657 -1.266 -0.531; O 2.095 -0.154 -0.193; O 3.857 -1.445 -0.685; O 0.083 0.164 -2.264; O -1.904 -0.214 -0.351; O -0.144 -0.243 1.827; O 0.241 1.886 -0.068; H -0.366 1.001 -2.546; H -0.388 -0.580 -2.757; H -2.261 -0.332 -1.245; H -0.442 0.302 2.661; H 0.986 2.388 -0.548; O -0.816 3.362 2.063; H -0.471 2.881 1.276; H -1.665 3.732 1.778; O -1.220 -1.757 -3.510; H -2.021 -1.413 -3.934; H -1.536 -2.405 -2.827; O 0.621 4.658 -3.091; H 0.290 5.499 -2.742; H -0.121 4.022 -2.975; O 2.679 0.969 -3.070; H 1.805 0.568 -2.873; H 2.630 1.230 -4.002; O -3.924 -3.405 0.207; H -3.985 -2.521 0.638; H -4.770 -3.519 -0.252; O -0.955 1.182 3.737; H -0.995 2.033 3.235; H -1.895 0.881 3.839; O 2.141 3.101 -1.361; H 1.680 3.751 -1.943; H 2.436 2.391 -1.980; O -3.916 -0.850 1.353; H -4.701 -0.393 1.014; H -3.175 -0.550 0.768; O -1.742 -3.518 -1.510; H -1.011 -3.113 -1.002; H -2.533 -3.445 -0.926; O 5.253 -3.761 -1.480; H 4.692 -3.004 -1.206; H 4.625 -4.485 -1.617; O -3.467 0.142 3.902; H -4.177 0.776 4.085; H -3.658 -0.204 2.996; O -1.152 2.594 -2.527; H -1.100 2.603 -1.553; H -2.098 2.609 -2.739"}], "run_times": ["a search by a learned potential (OrbMol-v2, with a cheap continuum), with single points by B3LYP-D4 in C-PCM water in PySCF, 3 runs (3 to 14 atoms): 18 to 81 s each on 8 vCPUs (AMD EPYC, Intel Xeon).", "relaxation of the likeliest forms by B3LYP-D4 in C-PCM water, in PySCF, 4 runs (14 to 19 atoms): 210 to 682 s each on 8 vCPUs (AMD EPYC).", "a search by a learned potential (OrbMol-v2, with a cheap continuum), with single points and forces by B3LYP-D4 in C-PCM water in PySCF (20 atoms): 181 s on 8 vCPUs (AMD EPYC).", "relaxation of the likeliest forms by B3LYP-D4 in C-PCM water, in PySCF, 3 runs (3 to 11 atoms): 17 to 76 s each on 4 vCPUs (AMD EPYC, Intel Xeon).", "vibrations by B3LYP-D4 in C-PCM water, in PySCF, 3 runs (3 to 11 atoms): 5 to 230 s each on 4 vCPUs (AMD EPYC, Intel Xeon).", "def2-TZVPD single points in PySCF, in four functionals in SMD water, and in ωB97M-V also in C-PCM and a vacuum, 18 runs (3 to 19 atoms): 11 to 919 s each on 4 vCPUs (AMD EPYC).", "vibrations by B3LYP-D4 in C-PCM water, in PySCF, 3 runs (14 to 16 atoms): 143 to 301 s each on 16 vCPUs (AMD EPYC).", "a search for forms with more bound waters by a learned potential (OrbMol-v2, with a cheap continuum), with single points by B3LYP-D4 in C-PCM water in PySCF, 2 runs (17 to 19 atoms): 41 to 56 s each on 8 vCPUs (AMD EPYC).", "a search of outer waters by a learned potential (OrbMol-v2, with a cheap continuum), 9 runs (44 to 55 atoms): 566 to 1,056 s each on 32 vCPUs (AMD EPYC, Intel Xeon).", "relaxation with outer waters by B3LYP-D4 in C-PCM water, in PySCF, 15 runs (44 to 55 atoms): 292 to 1,893 s each on 16 vCPUs (AMD EPYC, Intel Xeon).", "a search of outer waters by a learned potential (OrbMol-v2, with a cheap continuum), with a closed-shell stand-in for the centre, 6 runs (50 to 55 atoms): 758 to 1,926 s each on 32 vCPUs (AMD EPYC, Intel Xeon).", "def2-TZVPD single points in PySCF, in three functionals in SMD water, 7 runs (44 to 50 atoms): 649 to 1,145 s each on 16 vCPUs (AMD EPYC, Intel Xeon).", "vibrations with outer waters by B3LYP-D4 in C-PCM water, in PySCF, 9 runs (44 to 52 atoms): 1,257 to 2,521 s each on 32 vCPUs (AMD EPYC, Intel Xeon).", "a search by a learned potential (OrbMol-v2, with a cheap continuum), with single points by B3LYP-D4 in C-PCM water in PySCF (22 atoms): 418 s on 16 vCPUs (AMD EPYC).", "a search by a learned potential (OrbMol-v2, with a cheap continuum), with single points and forces by B3LYP-D4 in C-PCM water in PySCF, 2 runs (22 atoms): 404 to 429 s each on 16 vCPUs (AMD EPYC).", "def2-TZVPD single points in PySCF, in three functionals in SMD water, 2 runs (52 to 55 atoms): 873 to 899 s each on 32 vCPUs (AMD EPYC)."]}